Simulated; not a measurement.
{"formula": "Rb3SmTm2Te6", "space_group": "C2/m", "property": "refractive index and optical absorption", "method": {"name": "r²SCAN+rVV10 by independent particles, moved to HSE06's gap, without excitons, local fields, phonons or spin–orbit coupling", "program": "our DFT code", "known_error": "We have no test with 4f electrons held in the core, and in our tests on 54 other crystals with direct gaps over 1.2 eV, it missed the refractive index measured below the gap by 3% on average."}, "notes": ["If p, d or f levels of Te form a band edge, spin–orbit coupling mixes them, which can brighten a weak or forbidden transition, though not one that parity forbids. The 4f electrons of Sm and Tm are held in the core, so every transition from or to them is missing, and the real crystal can absorb light below these onsets.", "The onsets share the error of HSE06's gap. In our tests on six semiconductors with 4f electrons in the core, HSE06's gap was narrower than the measured one, mostly an edge of absorption, by 0.35 eV on average and by up to 0.6.", "Coordinates of k are in the reciprocal axes of the conventional cell.", "The remaining notes are on the crystal's structure and ground state.", "Sm and Tm are calculated as trivalent, with their 4f electrons held in the core, so those moments and levels are left out. Their PAW files are pslibrary's, regenerated with an added f projector that was set by agreement with VASP.", "Sm's empty 4f level may really lie below the conduction band, and narrow the gap. Tm's empty 4f level may really lie below the conduction band, and narrow the gap.", "The gap in r²SCAN+rVV10 is typically 20 to 30% too narrow, by our tests.", "With spin–orbit coupling a gap in r²SCAN+rVV10 is usually too narrow, so it needn't be nearer the real one than the gap without.", "The ground state's values with spin–orbit coupling are our DFT code's without it, plus the changes that VASP finds in r²SCAN, since our DFT code can't add it with our PAW files that hold 4f electrons in the core."], "caution": "Some of these results are doubtful; see the notes after them.", "values": {"refractive_index_at_long_wavelengths": 2.47, "electronic_permittivity": 6.09, "refractive_index_at_589_nm": 2.75, "refractive_index_at_589_nm_by_polarisation": {"perpendicular to the ab plane": 2.56, "along b": 2.83, "along a": 2.83}, "birefringence_at_long_wavelengths": 0.152, "birefringence_at_589_nm": 0.27, "abbe_number": null, "onset_of_direct_absorption_at_1_per_μm_eV": 2.9, "onset_above_band_gap_eV": 0.94, "onset_of_direct_absorption_at_10_per_μm_eV": 2.97, "direct_absorption_at_589_nm_per_μm": 0, "efficiency_of_an_ideal_solar_cell_0.5_μm_thick_by_direct_absorption_percent": 3.9}, "structure": {"cell": {"a": 7.745, "b": 13.415, "c": 8.819, "beta": 107.03}, "sites": [["Rb", "2a", 0, 0, 0], ["Rb", "4g", 0, 0.3361, 0], ["Sm", "2d", 0, 0.5, 0.5], ["Tm", "4h", 0, 0.167, 0.5], ["Te", "4i", 0.2257, 0, 0.7003], ["Te", "8j", 0.2378, 0.3295, 0.7015]], "relaxed_in": "r²SCAN+rVV10", "starting_structure": "a calculated one from the Alexandria database"}, "ground_state": {"method": "r²SCAN+rVV10", "program": "our DFT code", "energy_above_hull_meV_per_atom": 0, "magnetic_order_without_4f_moments": "none"}, "notes_on_the_results": {"notes": ["Every transition is moved up by 0.41 eV, which makes the least direct gap 2.63 eV, as in HSE06. The band gap in HSE06 is 1.95 eV, and without phonons nothing is absorbed between the two.", "The transition across r²SCAN+rVV10's least direct gap, at a point near k = (0, 0.85, 0), is forbidden or nearly so: its Kane energy 2|p|²/m is under 0.01 eV. The first transition at that point whose mean Kane energy is 1 eV or more lies 0.47 eV higher.", "The polarisations' onsets lie close together: their spread, from where one reaches 1 per μm to where all do, is 0.04 eV.", "Up to 10 eV, the mean ε₂, smoothed by 0.1 eV, has peaks of 11 at 3.2 eV, 8.9 at 5.4 eV and 8.5 at 6.5 eV.", "The mean index rises by 0.3286 from 656 to 486 nm, for an Abbe number of 5.3, which doesn't count, since the crystal absorbs at or near those wavelengths.", "Sunlight (AM1.5G) offers 15.7 mA/cm² above the band gap of 1.95 eV, of which a film 500 nm thick on a mirror, with no reflection at its front, absorbs 2.6 by direct transitions. With only the radiative loss of a perfect absorber with that gap, a film's efficiency would be 3.9%. With so indirect a gap a real film also absorbs with a phonon's help, as silicon does, and could be far more efficient.", "Spin–orbit coupling, which is left out, narrows the least direct gap by an estimated 0.13 eV, and may move the onsets by as much. A solar cell's efficiency could be far from this one.", "The remaining notes are on the crystal's structure and ground state.", "The ground state's band edges weren't searched for again with spin–orbit coupling, so its gap with that may be too wide."]}, "run_times": {"this_property": ["Our DFT code, HSE06 single point with band energies (12 atoms, 3×3×3 k-mesh, bands at 8 k-points): 7.7 min on 16 vCPUs (Intel Xeon).", "Our DFT code, r²SCAN+rVV10 single point with independent-particle optics (12 atoms, 45 k-points, 168 bands, k·p interpolation between the k-points): 1.7 min on 4 vCPUs (Intel Xeon).", "Our DFT code, r²SCAN+rVV10 single point with independent-particle optics (12 atoms, 45 k-points, 1 k-point for the optics, 41 empty bands): 44 s on 4 vCPUs (Intel Xeon).", "Together these used 2.2 vCPU-hours."]}}